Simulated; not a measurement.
{"formula": "KAl2(PO4)2F·4H2O", "space_group": "Pba2", "property": "infrared spectrum", "method": {"name": "r²SCAN+rVV10, from the harmonic vibrations at Γ and the Born charges, with the response to a field in r²SCAN", "program": "dft", "known_error": "In our tests of r²SCAN on 200 measured infrared and Raman lines of 41 crystals, half of the frequencies were within 1.6% and nine in ten within 7%, soft ones worst, but no intensity was compared with a measurement."}, "notes": ["By symmetry, the optical modes are 38A2, seen in Raman spectra alone; and 37A1 + 39B1 + 39B2, seen in both Raman and infrared spectra.", "Only a few kinds of bond are examined in naming a mode's motion, so it may also stretch others.", "The lines are at their harmonic, transverse frequencies. Stability away from Γ wasn't calculated. Intensities are areas, averaged over directions and for a mole of the formula as it's written. A relative one has the largest as 100, and is null where symmetry forbids the line. Brackets give the direction of the field that is absorbed. Only the main shares of the kinetic energy are given.", "Harmonic stretches of bonds to H lie several per cent above the real ones.", "The remaining notes are on the crystal's structure and ground state.", "The gap in r²SCAN+rVV10 is typically 20 to 30% too narrow, by our tests."], "caution": "Some of these results are doubtful; see the notes after them.", "structure": {"cell": {"a": 9.249, "b": 9.712, "c": 5.474}, "sites": [["K", "2a", 0, 0, 0.0011], ["Al", "4c", 0.1431, 0.3906, 0.0464], ["H", "4c", 0.0178, 0.729, 0.3637], ["H", "4c", 0.1468, 0.227, 0.4006], ["H", "4c", 0.2156, 0.8845, 0.4404], ["H", "4c", 0.2252, 0.5392, 0.4109], ["P", "4c", 0.1452, 0.6764, 0.7939], ["O", "4c", 0.0204, 0.324, 0.8133], ["O", "4c", 0.0725, 0.248, 0.2761], ["O", "4c", 0.1846, 0.7091, 0.5266], ["O", "4c", 0.2105, 0.536, 0.8614], ["O", "4c", 0.2021, 0.7864, 0.9693], ["O", "4c", 0.2369, 0.9585, 0.3227], ["F", "2b", 0, 0.5, 0.1803]], "relaxed_in": "r²SCAN+rVV10", "starting_structure": "a measured one from the Crystallography Open Database"}, "values": {"infrared_active_lines": 115, "strongest_line_cm-1": 3330, "its_intensity_km_per_mol": 3529, "total_intensity_km_per_mol": 24405, "highest_polar_longitudinal_frequency_cm-1": 3444, "lines": [{"frequency_cm-1": 80, "symmetry": "A1 (∥ c)", "relative_intensity": 0, "raman_active": true, "kinetic_energy": "O 71%, P 18%"}, {"frequency_cm-1": 87, "symmetry": "B1 (∥ a)", "relative_intensity": 0, "raman_active": true, "kinetic_energy": "K 55%, O 31%"}, {"frequency_cm-1": 88, "symmetry": "A2", "relative_intensity": null, "raman_active": true, "kinetic_energy": "K 90%"}, {"frequency_cm-1": 99, "symmetry": "B2 (∥ b)", "relative_intensity": 0, "raman_active": true, "kinetic_energy": "O 53%, K 24%"}, {"frequency_cm-1": 99, "symmetry": "A1 (∥ c)", "relative_intensity": 0, "raman_active": true, "kinetic_energy": "K 85%"}, {"frequency_cm-1": 109, "symmetry": "B2 (∥ b)", "relative_intensity": 1, "raman_active": true, "kinetic_energy": "K 67%, O 21%"}, {"frequency_cm-1": 118, "symmetry": "B1 (∥ a)", "relative_intensity": 0, "raman_active": true, "kinetic_energy": "O 45%, K 32%"}, {"frequency_cm-1": 119, "symmetry": "A2", "relative_intensity": null, "raman_active": true, "kinetic_energy": "O 69%"}, {"frequency_cm-1": 124, "symmetry": "B2 (∥ b)", "relative_intensity": 0, "raman_active": true, "kinetic_energy": "O 72%"}, {"frequency_cm-1": 126, "symmetry": "A1 (∥ c)", "relative_intensity": 0, "raman_active": true, "kinetic_energy": "O 89%", "motion": "turns PO₄ groups"}, {"frequency_cm-1": 134, "symmetry": "B1 (∥ a)", "relative_intensity": 0, "raman_active": true, "kinetic_energy": "O 53%, F 20%"}, {"frequency_cm-1": 143, "symmetry": "B2 (∥ b)", "relative_intensity": 0, "raman_active": true, "kinetic_energy": "O 52%, K 36%"}, {"frequency_cm-1": 148, "symmetry": "A2", "relative_intensity": null, "raman_active": true, "kinetic_energy": "O 70%"}, {"frequency_cm-1": 170, "symmetry": "A2", "relative_intensity": null, "raman_active": true, "kinetic_energy": "O 80%"}, {"frequency_cm-1": 171, "symmetry": "B1 (∥ a)", "relative_intensity": 1, "raman_active": true, "kinetic_energy": "K 76%, O 18%"}, {"frequency_cm-1": 172, "symmetry": "A2", "relative_intensity": null, "raman_active": true, "kinetic_energy": "O 74%, P 19%", "motion": "shifts PO₄ groups"}, {"frequency_cm-1": 176, "symmetry": "B2 (∥ b)", "relative_intensity": 0, "raman_active": true, "kinetic_energy": "K 44%, O 34%"}, {"frequency_cm-1": 180, "symmetry": "A1 (∥ c)", "relative_intensity": 0, "raman_active": true, "kinetic_energy": "O 82%"}, {"frequency_cm-1": 181, "symmetry": "B1 (∥ a)", "relative_intensity": 0, "raman_active": true, "kinetic_energy": "O 72%", "motion": "shifts H₂O groups"}, {"frequency_cm-1": 183, "symmetry": "A1 (∥ c)", "relative_intensity": 1, "raman_active": true, "kinetic_energy": "O 84%"}, {"frequency_cm-1": 187, "symmetry": "B2 (∥ b)", "relative_intensity": 3, "raman_active": true, "kinetic_energy": "O 70%", "motion": "shifts H₂O groups"}, {"frequency_cm-1": 195, "symmetry": "B1 (∥ a)", "relative_intensity": 0, "raman_active": true, "kinetic_energy": "O 69%"}, {"frequency_cm-1": 214, "symmetry": "A1 (∥ c)", "relative_intensity": 0, "raman_active": true, "kinetic_energy": "O 76%"}, {"frequency_cm-1": 223, "symmetry": "B2 (∥ b)", "relative_intensity": 0, "raman_active": true, "kinetic_energy": "O 69%"}, {"frequency_cm-1": 224, "symmetry": "A2", "relative_intensity": null, "raman_active": true, "kinetic_energy": "O 83%", "motion": "shifts H₂O groups"}, {"frequency_cm-1": 229, "symmetry": "A1 (∥ c)", "relative_intensity": 0, "raman_active": true, "kinetic_energy": "O 77%, H 18%", "motion": "shifts H₂O groups"}, {"frequency_cm-1": 234, "symmetry": "B1 (∥ a)", "relative_intensity": 0, "raman_active": true, "kinetic_energy": "O 84%"}, {"frequency_cm-1": 234, "symmetry": "A2", "relative_intensity": null, "raman_active": true, "kinetic_energy": "O 64%, P 23%", "motion": "shifts PO₄ groups"}, {"frequency_cm-1": 242, "symmetry": "B2 (∥ b)", "relative_intensity": 5, "raman_active": true, "kinetic_energy": "O 70%, P 16%"}, {"frequency_cm-1": 244, "symmetry": "B1 (∥ a)", "relative_intensity": 1, "raman_active": true, "kinetic_energy": "O 76%"}, {"frequency_cm-1": 248, "symmetry": "A1 (∥ c)", "relative_intensity": 0, "raman_active": true, "kinetic_energy": "O 61%"}, {"frequency_cm-1": 249, "symmetry": "B2 (∥ b)", "relative_intensity": 0, "raman_active": true, "kinetic_energy": "O 83%"}, {"frequency_cm-1": 250, "symmetry": "A2", "relative_intensity": null, "raman_active": true, "kinetic_energy": "O 71%"}, {"frequency_cm-1": 254, "symmetry": "B1 (∥ a)", "relative_intensity": 2, "raman_active": true, "kinetic_energy": "O 76%"}, {"frequency_cm-1": 267, "symmetry": "A2", "relative_intensity": null, "raman_active": true, "kinetic_energy": "O 81%", "motion": "shifts H₂O groups"}, {"frequency_cm-1": 280, "symmetry": "A1 (∥ c)", "relative_intensity": 0, "raman_active": true, "kinetic_energy": "O 85%"}, {"frequency_cm-1": 285, "symmetry": "A2", "relative_intensity": null, "raman_active": true, "kinetic_energy": "O 68%"}, {"frequency_cm-1": 286, "symmetry": "B1 (∥ a)", "relative_intensity": 0, "raman_active": true, "kinetic_energy": "O 69%"}, {"frequency_cm-1": 291, "symmetry": "B2 (∥ b)", "relative_intensity": 0, "raman_active": true, "kinetic_energy": "O 71%, F 17%"}, {"frequency_cm-1": 294, "symmetry": "B2 (∥ b)", "relative_intensity": 0, "raman_active": true, "kinetic_energy": "O 54%, F 21%"}, {"frequency_cm-1": 298, "symmetry": "B1 (∥ a)", "relative_intensity": 0, "raman_active": true, "kinetic_energy": "O 70%, F 21%"}, {"frequency_cm-1": 300, "symmetry": "A1 (∥ c)", "relative_intensity": 0, "raman_active": true, "kinetic_energy": "O 45%, F 40%"}, {"frequency_cm-1": 309, "symmetry": "B2 (∥ b)", "relative_intensity": 0, "raman_active": true, "kinetic_energy": "O 87%"}, {"frequency_cm-1": 314, "symmetry": "A2", "relative_intensity": null, "raman_active": true, "kinetic_energy": "O 75%"}, {"frequency_cm-1": 315, "symmetry": "B1 (∥ a)", "relative_intensity": 0, "raman_active": true, "kinetic_energy": "O 79%"}, {"frequency_cm-1": 325, "symmetry": "A2", "relative_intensity": null, "raman_active": true, "kinetic_energy": "O 81%"}, {"frequency_cm-1": 334, "symmetry": "B1 (∥ a)", "relative_intensity": 0, "raman_active": true, "kinetic_energy": "O 67%, Al 16%", "motion": "shifts H₂O groups"}, {"frequency_cm-1": 342, "symmetry": "A1 (∥ c)", "relative_intensity": 0, "raman_active": true, "kinetic_energy": "O 84%", "motion": "shifts H₂O groups"}, {"frequency_cm-1": 346, "symmetry": "B2 (∥ b)", "relative_intensity": 0, "raman_active": true, "kinetic_energy": "O 72%", "motion": "shifts H₂O groups"}, {"frequency_cm-1": 355, "symmetry": "A1 (∥ c)", "relative_intensity": 1, "raman_active": true, "kinetic_energy": "O 77%"}, {"frequency_cm-1": 362, "symmetry": "B2 (∥ b)", "relative_intensity": 0, "raman_active": true, "kinetic_energy": "O 66%, F 16%", "motion": "shifts H₂O groups"}, {"frequency_cm-1": 364, "symmetry": "A2", "relative_intensity": null, "raman_active": true, "kinetic_energy": "O 44%, F 38%"}, {"frequency_cm-1": 367, "symmetry": "B1 (∥ a)", "relative_intensity": 0, "raman_active": true, "kinetic_energy": "O 60%, F 17%, Al 15%"}, {"frequency_cm-1": 379, "symmetry": "A2", "relative_intensity": null, "raman_active": true, "kinetic_energy": "O 85%", "motion": "shifts H₂O groups"}, {"frequency_cm-1": 381, "symmetry": "A1 (∥ c)", "relative_intensity": 3, "raman_active": true, "kinetic_energy": "O 67%, Al 16%"}, {"frequency_cm-1": 386, "symmetry": "B2 (∥ b)", "relative_intensity": 4, "raman_active": true, "kinetic_energy": "O 60%, Al 31%"}, {"frequency_cm-1": 393, "symmetry": "A1 (∥ c)", "relative_intensity": 0, "raman_active": true, "kinetic_energy": "O 67%, Al 29%"}, {"frequency_cm-1": 396, "symmetry": "B1 (∥ a)", "relative_intensity": 0, "raman_active": true, "kinetic_energy": "O 83%"}, {"frequency_cm-1": 398, "symmetry": "A2", "relative_intensity": null, "raman_active": true, "kinetic_energy": "O 52%, Al 39%", "motion": "stretches Al–O"}, {"frequency_cm-1": 409, "symmetry": "B2 (∥ b)", "relative_intensity": 8, "raman_active": true, "kinetic_energy": "O 66%, Al 25%"}, {"frequency_cm-1": 413, "symmetry": "B1 (∥ a)", "relative_intensity": 4, "raman_active": true, "kinetic_energy": "O 54%, Al 38%"}, {"frequency_cm-1": 439, "symmetry": "B1 (∥ a)", "relative_intensity": 0, "raman_active": true, "kinetic_energy": "O 71%, Al 18%"}, {"frequency_cm-1": 446, "symmetry": "A2", "relative_intensity": null, "raman_active": true, "kinetic_energy": "O 75%"}, {"frequency_cm-1": 449, "symmetry": "A1 (∥ c)", "relative_intensity": 0, "raman_active": true, "kinetic_energy": "O 66%, Al 26%"}, {"frequency_cm-1": 451, "symmetry": "B2 (∥ b)", "relative_intensity": 4, "raman_active": true, "kinetic_energy": "O 85%", "motion": "bends PO₄ groups"}, {"frequency_cm-1": 457, "symmetry": "B2 (∥ b)", "relative_intensity": 4, "raman_active": true, "kinetic_energy": "O 52%, Al 39%", "motion": "stretches Al–O"}, {"frequency_cm-1": 459, "symmetry": "A2", "relative_intensity": null, "raman_active": true, "kinetic_energy": "O 81%, Al 16%", "motion": "bends PO₄ groups"}, {"frequency_cm-1": 459, "symmetry": "B1 (∥ a)", "relative_intensity": 9, "raman_active": true, "kinetic_energy": "O 63%, Al 30%", "motion": "stretches Al–O"}, {"frequency_cm-1": 472, "symmetry": "A1 (∥ c)", "relative_intensity": 0, "raman_active": true, "kinetic_energy": "O 68%, Al 23%"}, {"frequency_cm-1": 477, "symmetry": "A1 (∥ c)", "relative_intensity": 6, "raman_active": true, "kinetic_energy": "O 59%, Al 17%"}, {"frequency_cm-1": 486, "symmetry": "A2", "relative_intensity": null, "raman_active": true, "kinetic_energy": "O 42%, Al 41%"}, {"frequency_cm-1": 506, "symmetry": "A1 (∥ c)", "relative_intensity": 13, "raman_active": true, "kinetic_energy": "Al 46%, O 41%", "motion": "stretches Al–O"}, {"frequency_cm-1": 513, "symmetry": "B1 (∥ a)", "relative_intensity": 5, "raman_active": true, "kinetic_energy": "O 42%, Al 24%"}, {"frequency_cm-1": 517, "symmetry": "A2", "relative_intensity": null, "raman_active": true, "kinetic_energy": "O 48%, Al 42%", "motion": "stretches Al–O"}, {"frequency_cm-1": 518, "symmetry": "B2 (∥ b)", "relative_intensity": 9, "raman_active": true, "kinetic_energy": "O 42%, Al 33%", "motion": "stretches Al–O"}, {"frequency_cm-1": 538, "symmetry": "B2 (∥ b)", "relative_intensity": 1, "raman_active": true, "kinetic_energy": "O 46%, F 28%, P 15%", "motion": "bends PO₄ groups"}, {"frequency_cm-1": 540, "symmetry": "B1 (∥ a)", "relative_intensity": 2, "raman_active": true, "kinetic_energy": "O 39%, F 33%"}, {"frequency_cm-1": 553, "symmetry": "A2", "relative_intensity": null, "raman_active": true, "kinetic_energy": "H 79%, O 17%", "motion": "turns H₂O groups"}, {"frequency_cm-1": 562, "symmetry": "B1 (∥ a)", "relative_intensity": 0, "raman_active": true, "kinetic_energy": "O 58%, F 20%", "motion": "bends PO₄ groups"}, {"frequency_cm-1": 563, "symmetry": "B2 (∥ b)", "relative_intensity": 0, "raman_active": true, "kinetic_energy": "O 48%, F 30%", "motion": "stretches Al–F"}, {"frequency_cm-1": 567, "symmetry": "A2", "relative_intensity": null, "raman_active": true, "kinetic_energy": "O 75%", "motion": "bends PO₄ groups"}, {"frequency_cm-1": 580, "symmetry": "A1 (∥ c)", "relative_intensity": 10, "raman_active": true, "kinetic_energy": "O 63%, H 24%", "motion": "bends PO₄ groups"}, {"frequency_cm-1": 595, "symmetry": "A1 (∥ c)", "relative_intensity": 0, "raman_active": true, "kinetic_energy": "H 42%, O 32%, Al 20%"}, {"frequency_cm-1": 601, "symmetry": "B1 (∥ a)", "relative_intensity": 8, "raman_active": true, "kinetic_energy": "H 52%, Al 20%, O 20%"}, {"frequency_cm-1": 612, "symmetry": "B2 (∥ b)", "relative_intensity": 9, "raman_active": true, "kinetic_energy": "H 39%, O 32%, Al 18%"}, {"frequency_cm-1": 637, "symmetry": "A2", "relative_intensity": null, "raman_active": true, "kinetic_energy": "O 45%, P 22%, Al 18%", "motion": "bends PO₄ groups"}, {"frequency_cm-1": 640, "symmetry": "B2 (∥ b)", "relative_intensity": 12, "raman_active": true, "kinetic_energy": "H 64%, O 22%", "motion": "turns H₂O groups"}, {"frequency_cm-1": 652, "symmetry": "B1 (∥ a)", "relative_intensity": 0, "raman_active": true, "kinetic_energy": "O 51%, P 22%", "motion": "bends PO₄ groups"}, {"frequency_cm-1": 660, "symmetry": "A1 (∥ c)", "relative_intensity": 2, "raman_active": true, "kinetic_energy": "H 41%, O 34%"}, {"frequency_cm-1": 661, "symmetry": "B1 (∥ a)", "relative_intensity": 13, "raman_active": true, "kinetic_energy": "H 36%, O 33%"}, {"frequency_cm-1": 663, "symmetry": "A1 (∥ c)", "relative_intensity": 0, "raman_active": true, "kinetic_energy": "O 45%, P 24%, Al 16%", "motion": "bends PO₄ groups"}, {"frequency_cm-1": 666, "symmetry": "B2 (∥ b)", "relative_intensity": 0, "raman_active": true, "kinetic_energy": "O 63%, P 23%", "motion": "bends PO₄ groups"}, {"frequency_cm-1": 679, "symmetry": "A1 (∥ c)", "relative_intensity": 0, "raman_active": true, "kinetic_energy": "H 47%, O 30%"}, {"frequency_cm-1": 682, "symmetry": "B1 (∥ a)", "relative_intensity": 7, "raman_active": true, "kinetic_energy": "H 56%, O 28%", "motion": "turns H₂O groups"}, {"frequency_cm-1": 684, "symmetry": "A2", "relative_intensity": null, "raman_active": true, "kinetic_energy": "O 58%, Al 18%, P 18%", "motion": "bends PO₄ groups"}, {"frequency_cm-1": 685, "symmetry": "B2 (∥ b)", "relative_intensity": 0, "raman_active": true, "kinetic_energy": "H 55%, O 23%", "motion": "turns H₂O groups"}, {"frequency_cm-1": 767, "symmetry": "A1 (∥ c)", "relative_intensity": 0, "raman_active": true, "kinetic_energy": "H 91%", "motion": "turns H₂O groups"}, {"frequency_cm-1": 768, "symmetry": "A2", "relative_intensity": null, "raman_active": true, "kinetic_energy": "H 72%", "motion": "turns H₂O groups"}, {"frequency_cm-1": 818, "symmetry": "B2 (∥ b)", "relative_intensity": 4, "raman_active": true, "kinetic_energy": "H 89%", "motion": "turns H₂O groups"}, {"frequency_cm-1": 853, "symmetry": "B1 (∥ a)", "relative_intensity": 9, "raman_active": true, "kinetic_energy": "H 89%", "motion": "turns H₂O groups"}, {"frequency_cm-1": 870, "symmetry": "B1 (∥ a)", "relative_intensity": 0, "raman_active": true, "kinetic_energy": "H 89%", "motion": "turns H₂O groups"}, {"frequency_cm-1": 875, "symmetry": "A2", "relative_intensity": null, "raman_active": true, "kinetic_energy": "H 90%", "motion": "turns H₂O groups"}, {"frequency_cm-1": 906, "symmetry": "A2", "relative_intensity": null, "raman_active": true, "kinetic_energy": "H 85%", "motion": "turns H₂O groups"}, {"frequency_cm-1": 915, "symmetry": "B2 (∥ b)", "relative_intensity": 4, "raman_active": true, "kinetic_energy": "H 91%", "motion": "turns H₂O groups"}, {"frequency_cm-1": 936, "symmetry": "A2", "relative_intensity": null, "raman_active": true, "kinetic_energy": "H 82%", "motion": "turns H₂O groups"}, {"frequency_cm-1": 944, "symmetry": "A1 (∥ c)", "relative_intensity": 0, "raman_active": true, "kinetic_energy": "H 94%", "motion": "turns H₂O groups"}, {"frequency_cm-1": 948, "symmetry": "B2 (∥ b)", "relative_intensity": 9, "raman_active": true, "kinetic_energy": "H 89%", "motion": "turns H₂O groups"}, {"frequency_cm-1": 950, "symmetry": "B1 (∥ a)", "relative_intensity": 7, "raman_active": true, "kinetic_energy": "H 89%", "motion": "turns H₂O groups"}, {"frequency_cm-1": 965, "symmetry": "A1 (∥ c)", "relative_intensity": 5, "raman_active": true, "kinetic_energy": "H 72%, O 17%", "motion": "turns H₂O groups"}, {"frequency_cm-1": 1004, "symmetry": "B1 (∥ a)", "relative_intensity": 0, "raman_active": true, "kinetic_energy": "O 81%", "motion": "stretches P–O"}, {"frequency_cm-1": 1006, "symmetry": "B2 (∥ b)", "relative_intensity": 0, "raman_active": true, "kinetic_energy": "O 76%", "motion": "stretches P–O"}, {"frequency_cm-1": 1006, "symmetry": "A1 (∥ c)", "relative_intensity": 6, "raman_active": true, "kinetic_energy": "O 80%", "motion": "stretches P–O"}, {"frequency_cm-1": 1014, "symmetry": "A2", "relative_intensity": null, "raman_active": true, "kinetic_energy": "O 78%", "motion": "stretches P–O"}, {"frequency_cm-1": 1044, "symmetry": "B2 (∥ b)", "relative_intensity": 28, "raman_active": true, "kinetic_energy": "O 57%, P 30%", "motion": "stretches P–O antisymmetrically"}, {"frequency_cm-1": 1050, "symmetry": "B1 (∥ a)", "relative_intensity": 17, "raman_active": true, "kinetic_energy": "O 59%, P 27%", "motion": "stretches P–O antisymmetrically"}, {"frequency_cm-1": 1056, "symmetry": "A2", "relative_intensity": null, "raman_active": true, "kinetic_energy": "O 69%, P 27%", "motion": "stretches P–O antisymmetrically"}, {"frequency_cm-1": 1058, "symmetry": "A1 (∥ c)", "relative_intensity": 2, "raman_active": true, "kinetic_energy": "O 57%, P 35%", "motion": "stretches P–O antisymmetrically"}, {"frequency_cm-1": 1072, "symmetry": "A1 (∥ c)", "relative_intensity": 14, "raman_active": true, "kinetic_energy": "O 49%, H 26%, P 25%", "motion": "stretches P–O antisymmetrically"}, {"frequency_cm-1": 1078, "symmetry": "B1 (∥ a)", "relative_intensity": 27, "raman_active": true, "kinetic_energy": "O 65%, P 31%", "motion": "stretches P–O antisymmetrically"}, {"frequency_cm-1": 1083, "symmetry": "A2", "relative_intensity": null, "raman_active": true, "kinetic_energy": "O 59%, P 37%", "motion": "stretches P–O antisymmetrically"}, {"frequency_cm-1": 1084, "symmetry": "B2 (∥ b)", "relative_intensity": 19, "raman_active": true, "kinetic_energy": "O 48%, H 31%, P 20%", "motion": "stretches P–O antisymmetrically"}, {"frequency_cm-1": 1087, "symmetry": "B2 (∥ b)", "relative_intensity": 2, "raman_active": true, "kinetic_energy": "H 55%, O 32%"}, {"frequency_cm-1": 1094, "symmetry": "A1 (∥ c)", "relative_intensity": 0, "raman_active": true, "kinetic_energy": "H 69%, O 20%", "motion": "turns H₂O groups"}, {"frequency_cm-1": 1099, "symmetry": "B1 (∥ a)", "relative_intensity": 0, "raman_active": true, "kinetic_energy": "H 80%", "motion": "turns H₂O groups"}, {"frequency_cm-1": 1100, "symmetry": "A1 (∥ c)", "relative_intensity": 22, "raman_active": true, "kinetic_energy": "O 64%, P 25%", "motion": "stretches P–O antisymmetrically"}, {"frequency_cm-1": 1111, "symmetry": "A2", "relative_intensity": null, "raman_active": true, "kinetic_energy": "H 95%", "motion": "turns H₂O groups"}, {"frequency_cm-1": 1156, "symmetry": "B2 (∥ b)", "relative_intensity": 0, "raman_active": true, "kinetic_energy": "O 62%, P 35%", "motion": "stretches P–O antisymmetrically"}, {"frequency_cm-1": 1157, "symmetry": "B1 (∥ a)", "relative_intensity": 1, "raman_active": true, "kinetic_energy": "O 60%, P 32%", "motion": "stretches P–O antisymmetrically"}, {"frequency_cm-1": 1180, "symmetry": "A2", "relative_intensity": null, "raman_active": true, "kinetic_energy": "O 62%, P 33%", "motion": "stretches P–O antisymmetrically"}, {"frequency_cm-1": 1584, "symmetry": "A1 (∥ c)", "relative_intensity": 0, "raman_active": true, "kinetic_energy": "H 93%", "motion": "bends H₂O groups"}, {"frequency_cm-1": 1592, "symmetry": "B2 (∥ b)", "relative_intensity": 0, "raman_active": true, "kinetic_energy": "H 93%", "motion": "bends H₂O groups"}, {"frequency_cm-1": 1601, "symmetry": "B1 (∥ a)", "relative_intensity": 0, "raman_active": true, "kinetic_energy": "H 94%", "motion": "bends H₂O groups"}, {"frequency_cm-1": 1603, "symmetry": "A2", "relative_intensity": null, "raman_active": true, "kinetic_energy": "H 93%", "motion": "bends H₂O groups"}, {"frequency_cm-1": 1640, "symmetry": "B1 (∥ a)", "relative_intensity": 2, "raman_active": true, "kinetic_energy": "H 94%", "motion": "bends H₂O groups"}, {"frequency_cm-1": 1641, "symmetry": "A2", "relative_intensity": null, "raman_active": true, "kinetic_energy": "H 94%", "motion": "bends H₂O groups"}, {"frequency_cm-1": 1647, "symmetry": "B2 (∥ b)", "relative_intensity": 0, "raman_active": true, "kinetic_energy": "H 93%", "motion": "bends H₂O groups"}, {"frequency_cm-1": 1659, "symmetry": "A1 (∥ c)", "relative_intensity": 12, "raman_active": true, "kinetic_energy": "H 93%", "motion": "bends H₂O groups"}, {"frequency_cm-1": 3234, "symmetry": "A1 (∥ c)", "relative_intensity": 3, "raman_active": true, "kinetic_energy": "H 92%", "motion": "stretches O–H antisymmetrically"}, {"frequency_cm-1": 3235, "symmetry": "B1 (∥ a)", "relative_intensity": 98, "raman_active": true, "kinetic_energy": "H 92%", "motion": "stretches O–H antisymmetrically"}, {"frequency_cm-1": 3251, "symmetry": "B2 (∥ b)", "relative_intensity": 4, "raman_active": true, "kinetic_energy": "H 95%", "motion": "stretches O–H"}, {"frequency_cm-1": 3260, "symmetry": "A2", "relative_intensity": null, "raman_active": true, "kinetic_energy": "H 94%", "motion": "stretches O–H"}, {"frequency_cm-1": 3277, "symmetry": "A1 (∥ c)", "relative_intensity": 7, "raman_active": true, "kinetic_energy": "H 95%", "motion": "stretches O–H"}, {"frequency_cm-1": 3286, "symmetry": "B1 (∥ a)", "relative_intensity": 21, "raman_active": true, "kinetic_energy": "H 95%", "motion": "stretches O–H"}, {"frequency_cm-1": 3287, "symmetry": "A2", "relative_intensity": null, "raman_active": true, "kinetic_energy": "H 94%", "motion": "stretches O–H"}, {"frequency_cm-1": 3308, "symmetry": "B2 (∥ b)", "relative_intensity": 11, "raman_active": true, "kinetic_energy": "H 94%", "motion": "stretches O–H"}, {"frequency_cm-1": 3329, "symmetry": "A1 (∥ c)", "relative_intensity": 0, "raman_active": true, "kinetic_energy": "H 92%", "motion": "stretches O–H antisymmetrically"}, {"frequency_cm-1": 3330, "symmetry": "B2 (∥ b)", "relative_intensity": 100, "raman_active": true, "kinetic_energy": "H 92%", "motion": "stretches O–H antisymmetrically"}, {"frequency_cm-1": 3330, "symmetry": "B1 (∥ a)", "relative_intensity": 0, "raman_active": true, "kinetic_energy": "H 96%", "motion": "stretches O–H symmetrically"}, {"frequency_cm-1": 3337, "symmetry": "A2", "relative_intensity": null, "raman_active": true, "kinetic_energy": "H 96%", "motion": "stretches O–H symmetrically"}, {"frequency_cm-1": 3399, "symmetry": "A1 (∥ c)", "relative_intensity": 82, "raman_active": true, "kinetic_energy": "H 96%", "motion": "stretches O–H symmetrically"}, {"frequency_cm-1": 3405, "symmetry": "B2 (∥ b)", "relative_intensity": 3, "raman_active": true, "kinetic_energy": "H 95%", "motion": "stretches O–H"}, {"frequency_cm-1": 3439, "symmetry": "B1 (∥ a)", "relative_intensity": 7, "raman_active": true, "kinetic_energy": "H 92%", "motion": "stretches O–H antisymmetrically"}, {"frequency_cm-1": 3452, "symmetry": "A2", "relative_intensity": null, "raman_active": true, "kinetic_energy": "H 92%", "motion": "stretches O–H antisymmetrically"}]}, "ground_state": {"method": "r²SCAN+rVV10", "program": "dft", "energy_above_hull_meV_per_atom": 0, "magnetic_order": "none"}, "notes_on_the_results": {"notes": ["The second strongest line, at 3235 cm⁻¹, is 98% as strong as the strongest, so a small error could make them change places.", "The Born charges, as means over directions and each element's atoms, are 1.21 for K, 3.05 for Al, 0.65 for H, 3.38 for P, −1.51 for O and −1.08 for F. A line's dipole needn't follow from the mean Born charges, since their principal values run from 0.30 to 1.34 for H, from −2.78 to −0.82 for O and from −1.39 to −0.88 for F."]}, "run_times": {"this_property": ["r²SCAN+rVV10 finite-difference Γ-point phonons with their ground state (52 atoms, 24 k-points): 8.0 min on 16 vCPUs (AMD EPYC).", "r²SCAN DFPT permittivity and Born charges with their ground state (52 atoms, 24 k-points, further k-points of its own for the field's response): 19 s on 16 vCPUs (AMD EPYC).", "Together these used 2.2 vCPU-hours."]}}